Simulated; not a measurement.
{"formula": "Ba3Hf2MoO9", "space_group": "C2/m", "property": "altermagnetism and spin splitting", "method": {"name": "r²SCAN+U (U = 2.7 eV on Mo)", "program": "dft", "known_error": "Its classing of a given order agreed with a second analysis for all 137 antiferromagnets in our tests, so it is as sure as the calculated order and structure."}, "notes": ["The values leave out spin–orbit coupling.", "The remaining notes are on the crystal's structure and ground state.", "The gap in r²SCAN+U may be too narrow, but a U on Mo or W can also open a gap in a crystal that is really a metal.", "r²SCAN+U can choose the wrong magnetic order, or give one to a crystal that really has none.", "With a U, an order of the d orbitals can distort a crystal far more than it really does."], "structure": {"cell": {"a": 10.204, "b": 5.84, "c": 7.188, "beta": 90.74}, "sites": [["Ba", "2a", 0, 0, 0], ["Ba", "4i", 0.3327, 0, 0.664], ["Hf", "4i", 0.333, 0, 0.1683], ["Mo", "2c", 0, 0, 0.5], ["O", "2b", 0, 0.5, 0], ["O", "4e", 0.25, 0.25, 0], ["O", "4i", 0.1698, 0, 0.3343], ["O", "8j", 0.0798, 0.2457, 0.6643]], "relaxed_in": "r²SCAN+U (U = 2.7 eV on Mo)", "starting_structure": "a calculated one from the Alexandria database"}, "values": {"is_altermagnet": false, "largest_spin_moment_within_a_sphere_μB": 1.09}, "ground_state": {"method": "r²SCAN+U", "program": "dft", "energy_above_hull_meV_per_atom": 5, "magnetic_order": "antiferromagnetic"}, "notes_on_the_results": {"notes": ["In the calculated order, spins are parallel out to 5.84 Å, and opposed in all of the Mo–Mo pairs at 5.88 Å and in all at 7.19 Å. The real crystal's pattern can be another.", "It isn't an altermagnet, since a translation takes one spin's atoms to the other's, which makes the two spins' bands the same at every k-point. None of the orders that were searched is one.", "The remaining notes are on the crystal's structure and ground state.", "The crystal's relaxation began in space group P-3m1 with 15 atoms in the primitive cell, and didn't keep that symmetry."]}}